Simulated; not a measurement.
{"formula": "Ca2Ag3Zn4", "space_group": "Fmmm", "property": "electric field gradients and quadrupole couplings", "method": {"name": "r²SCAN", "program": "dft", "known_error": "In our tests on 74 crystals, 83 quadrupole couplings of various elements lay typically 10% from the measured ones, and within 25% four times in five, though small ones can be far off."}, "notes": ["The gradients are for atoms at rest. Vzz is the tensor's principal value of largest size. A coupling is the size of eQVzz/h, for the isotope's tabulated quadrupole moment Q (Stone, IAEA, INDC(NDS)-0833, 2021). A site's number counts its element's sites in the structure's order."], "caution": "Some of these results are doubtful; see the notes after them.", "values": {"sites": {"Ca": {"Vzz_1e21_V_per_m2": 0.72, "asymmetry": 0.16, "isotope": "43Ca", "quadrupole_coupling_size_MHz": 0.709, "highest_NQR_line_MHz": 0.152}, "Ag1": {"Vzz_1e21_V_per_m2": -7.61, "asymmetry": 0.87}, "Ag2": {"Vzz_1e21_V_per_m2": -5.49, "asymmetry": 0.71}, "Zn": {"Vzz_1e21_V_per_m2": -3.08, "asymmetry": 0.73, "Vzz_axis": "along c", "isotope": "67Zn", "quadrupole_coupling_size_MHz": 9.1, "highest_NQR_line_MHz": 2.52}}}, "structure": {"cell": {"a": 5.402, "b": 9.749, "c": 13.507}, "sites": [["Ca", "8i", 0, 0, 0.3616], ["Ag", "4a", 0, 0, 0], ["Ag", "8e", 0.25, 0.25, 0], ["Zn", "16m", 0, 0.1759, 0.1687]], "relaxed_in": "r²SCAN", "starting_structure": "a calculated one from the Alexandria database"}, "ground_state": {"method": "r²SCAN", "program": "dft", "energy_above_hull_meV_per_atom": 96, "magnetic_order": "none"}, "notes_on_the_results": {"notes": ["At Ca, Ag1 and Ag2, a coarser mesh of k-points may change the gradient by up to a quarter, or by 0.04 × 10²¹ V/m² where it is small.", "Where the asymmetry is near 1, Vzz's sign and axis say little."]}, "run_times": {"this_property": ["r²SCAN single point with electric field gradients, 2 runs (9 atoms): 11 s (1,152 k-points) and 26 s (2,592 k-points) on 16 vCPUs (AMD EPYC)."]}}